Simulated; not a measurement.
{"series": "Loss of NEt2 from Ti(NEt2)3Z as a radical, in the gas", "what_changes": "the ligand Z, which stays", "about": "These values are gathered from the members' own records, and the series may have further members that aren't given here. A pair of members is compared in the methods that have both. The methods disagree on it if two put it in opposite orders, each by more than any stated margin, and it's otherwise too close to tell if one is within that margin. Signs are counted likewise. A percentage is null where the mean size is within the margin. Agreement between methods doesn't show that they're right.", "quantities": [{"quantity": "the reaction's enthalpy at 298 K, in kJ/mol", "methods_and_checks": ["Single points, in Gaussian bases, on PBE0-D3(BJ) structures, with shared vibrational and spin–orbit terms. CCSD(T) is in a triple-zeta basis, with MP2's correction to quadruple zeta. A member may never have been made. The check that follows covers only the members that are marked as within it. On 30 measured transition metals' bond enthalpies (nearly all to F, Cl or methyl, and none of them to Zr or Hf), ωB97M-V is off by a mean of 18 kJ/mol (4.8%), and passes the marks that were set beforehand."], "members": [{"member": "TiCp(NEt2)3 (Z = Cp)", "ωB97M-V": 246.7, "PBE0-D3(BJ)": 243.1, "r²SCAN-D4": 256.3, "ωB97M(2)": 280.8}, {"member": "Ti(MeCp)(NEt2)3 (Z = MeCp, methylcyclopentadienyl)", "ωB97M-V": 246.1, "PBE0-D3(BJ)": 242.6, "r²SCAN-D4": 255.9, "ωB97M(2)": 280.0}, {"member": "Ti(C5Me5)(NEt2)3 (Z = C5Me5, pentamethylcyclopentadienyl)", "ωB97M-V": 229.1, "PBE0-D3(BJ)": 223.0, "r²SCAN-D4": 240.1, "ωB97M(2)": 264.5}, {"member": "Ti(NEt2)4 (Z = NEt2, diethylamido)", "ωB97M-V": 309.8, "PBE0-D3(BJ)": 308.4, "r²SCAN-D4": 313.2, "ωB97M(2)": 335.4}], "agreement": {"margin": 4.0, "all methods": {"on_each_member's_sign": {"agree": 4, "disagree": 0}, "on_each_pair's_order": {"agree": 5, "disagree": 0, "too_close_to_tell": 1}}, "PBE0-D3(BJ) against ωB97M-V": {"on_each_member's_sign": {"agree": 4, "disagree": 0}, "on_each_pair's_order": {"agree": 5, "disagree": 0, "too_close_to_tell": 1}, "mean_difference": -3.65, "mean_absolute_difference_as_percent_of_the_mean_size": 1.4, "mean_absolute_difference_in_changes_between_members_as_percent_of_their_mean_size": 5.9}, "r²SCAN-D4 against ωB97M-V": {"on_each_member's_sign": {"agree": 4, "disagree": 0}, "on_each_pair's_order": {"agree": 5, "disagree": 0, "too_close_to_tell": 1}, "mean_difference": 8.45, "mean_absolute_difference_as_percent_of_the_mean_size": 3.3, "mean_absolute_difference_in_changes_between_members_as_percent_of_their_mean_size": 9.5}, "ωB97M(2) against ωB97M-V": {"on_each_member's_sign": {"agree": 4, "disagree": 0}, "on_each_pair's_order": {"agree": 5, "disagree": 0, "too_close_to_tell": 1}, "mean_difference": 32.2, "mean_absolute_difference_as_percent_of_the_mean_size": 12.5, "mean_absolute_difference_in_changes_between_members_as_percent_of_their_mean_size": 12.2}}}, {"quantity": "the length of the bond that breaks, in Å", "methods_and_checks": ["Relaxed in PBE0-D3(BJ), in the DFT code. On 33 measured gas-phase bond lengths, PBE0-D3(BJ) is off by a mean of 0.009 Å (0.5%), and passes the marks that were set beforehand."], "members": [{"member": "TiCp(NEt2)3 (Z = Cp)", "PBE0-D3(BJ)": 1.935}, {"member": "Ti(MeCp)(NEt2)3 (Z = MeCp, methylcyclopentadienyl)", "PBE0-D3(BJ)": 1.939}, {"member": "Ti(C5Me5)(NEt2)3 (Z = C5Me5, pentamethylcyclopentadienyl)", "PBE0-D3(BJ)": 1.936}, {"member": "Ti(NEt2)4 (Z = NEt2, diethylamido)", "PBE0-D3(BJ)": 1.918}]}]}